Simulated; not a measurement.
{"formula": "Ge4TeSe3", "space_group": "Pmn2_1", "property": "spontaneous polarisation and its reversal", "method": {"name": "r²SCAN+rVV10, with a search for a non-polar structure from which the Berry phase could be followed, at 0 K", "program": "The DFT code, with our own scripts for that search", "known_error": "In our tests on eight crystals a second program repeated the reference's energy within about 4 meV per atom, but those references all had sound paths to their crystals, and lay less than 200 meV per atom above them."}, "notes": ["The reference was relaxed with its symmetry held, and is given with its own axes, origin and order of sites.", "Of six far references that were found, DFT was given only the one that a learned potential, PET-OMat, chose after relaxing each itself. No value here is the potential's.", "Spin–orbit coupling, which the path leaves out, may narrow the gap along it, and if it closes the gap the polarisation doesn't hold.", "The remaining notes are on the crystal's structure and ground state.", "Without spin–orbit coupling, a narrow gap in r²SCAN+rVV10 of a compound of Sb, Te, Hg or Tl can be too wide as well as too narrow."], "caution": "Some of these results are doubtful; see the notes after them.", "structure": {"cell": {"a": 11.43, "b": 5.817, "c": 5.823}, "sites": [["Ge", "2a", 0, 0.2087, 0], ["Ge", "2a", 0, 0.7597, 0.4687], ["Ge", "4b", 0.2452, 0.712, 0.9689], ["Te", "2a", 0, 0.2449, 0.5223], ["Se", "2a", 0, 0.7632, 0.0276], ["Se", "4b", 0.2495, 0.2698, 0.0242]], "relaxed_in": "r²SCAN+rVV10", "starting_structure": "a calculated one from the Alexandria database"}, "values": {"spontaneous_polarisation_μC_per_cm2": null, "switching_barrier_upper_bound_meV_per_atom": null, "polar_well_depth_upper_bound_meV_per_atom": 14.5, "ideal_switching_field_upper_bound_MV_per_cm": null, "reference_energy_above_the_crystal_meV_per_atom": 14.5, "reference_structure": {"space_group": "Pmmn", "origin_choice": 2, "cell": {"a": 5.722, "b": 11.387, "c": 5.805}, "sites": [["Ge", "2a", 0.25, 0.25, 0.246], ["Ge", "2b", 0.25, 0.75, 0.203], ["Ge", "4e", 0.25, 0.5065, 0.7067], ["Te", "2a", 0.25, 0.25, 0.7523], ["Se", "2b", 0.25, 0.75, 0.7575], ["Se", "4e", 0.25, 0.0004, 0.2654]]}}, "ground_state": {"method": "r²SCAN+rVV10", "program": "dft", "energy_above_hull_meV_per_atom": 69, "magnetic_order": "none"}, "notes_on_the_results": {"notes": ["No firm polarisation or barrier is given. The reference is a non-polar structure halfway to the reversed crystal, but it has no gap, or one under 0.15 eV, in r²SCAN+rVV10 (whose gaps are usually too narrow). Followed across the little gap that is left, its path gives a polarisation of 50.8 μC/cm² along −c and a barrier of 15.6 meV per atom, which are too unsure to be given as values. Each atom is taken straight to a nearby place of its kind in the reversed copy, so routes on which a group turns far, and most on which layers slide, aren't tried.", "Another reference, in space group I4/mmm, lies 25.3 meV per atom above the crystal. It gives no polarisation, since it has no gap, or one under 0.15 eV, in r²SCAN+rVV10 (whose gaps are usually too narrow).", "The search went on to far references, which take a large shear, or a shift of over 1.2 Å for some atom or 0.56 Å as a root mean square, but any that DFT was given couldn't be relaxed, or changed too far as it relaxed."]}, "run_times": {"this_property": ["r²SCAN+rVV10 relaxation, 6 runs (16 atoms): from 7 s (100 k-points, 3 steps) to 39 s (48 k-points, 16 steps) on 16 vCPUs (AMD EPYC), summing to 1.9 min.", "r²SCAN+rVV10 single point, 3 runs: from 12 s (8 atoms, 200 k-points) to 17 s (16 atoms, 100 k-points) on 4 vCPUs (AMD EPYC), summing to 42 s.", "r²SCAN+rVV10 single point (16 atoms, 240 k-points): 22 s on 16 vCPUs (AMD EPYC).", "r²SCAN+rVV10 single point with band energies, 6 runs: from 9 s (16 atoms, 64 k-points, bands at 30 k-points) to 18 s (8 atoms, 147 k-points, bands at 395 k-points) on 16 vCPUs (AMD EPYC), summing to 77 s.", "r²SCAN+rVV10 single point with band energies, 4 runs (8 atoms, 147 k-points): from 7 s (bands at 25 k-points) to 15 s (bands at 13 k-points) on 4 vCPUs (AMD EPYC), summing to 41 s.", "r²SCAN+rVV10 single point with Berry-phase polarisation, 6 runs (16 atoms, 75 k-points): 3.2 to 4.4 min each on 4 vCPUs (AMD EPYC), summing to 24 min.", "The learned potential PET-OMat, screening of polarisation-switching paths (16 atoms, 6 paths): 43 s on 4 vCPUs (AMD EPYC).", "Together these used 2.7 vCPU-hours."]}}